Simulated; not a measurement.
{"formula": "Ba5Bi2", "space_group": "C2/c", "property": "band gap", "method": {"name": "HSE06, without phonons or spin–orbit coupling, but for the values that name the coupling", "program": "dft", "known_error": "We have no test on such magnets, and in our tests on 44 magnetic insulators of 3d metals HSE06 missed the measured gap by 0.7 eV on average."}, "notes": ["The least direct gap is taken within one spin.", "HSE06's band edges were sought on its k-mesh, at points where the ground state's bands lie at or near their edges, and where its own levels pointed to a narrower gap. So a place that symmetry doesn't fix is usually taken from those bands, and is only rough.", "That is with the moments along c, and is only an estimate, since a magnet's band edges may be other states in the two methods.", "Coordinates of k are in the reciprocal axes of the conventional cell.", "The remaining notes are on the crystal's structure and ground state.", "r²SCAN+rVV10 can choose the wrong magnetic order, or give one to a crystal that really has none."], "caution": "The crystal's structure or ground state is in some doubt; see the notes after the results.", "structure": {"cell": {"a": 18.917, "b": 7.81, "c": 9.388, "beta": 97.6}, "sites": [["Ba", "4e", 0, 0.1076, 0.25], ["Ba", "8f", 0.0887, 0.385, 0.925], ["Ba", "8f", 0.2222, 0.0838, 0.3194], ["Bi", "8f", 0.1067, 0.1863, 0.5861]], "relaxed_in": "r²SCAN+rVV10", "starting_structure": "a calculated one from the Alexandria database"}, "values": {"band_gap_eV": 0.15, "gap_type": "indirect, but nearly direct", "valence_top_at": "near k = (0.06, 0.17, −0.28)", "conduction_bottom_at": "near k = (0.04, 0.29, −0.04)", "least_direct_gap_eV": 0.18, "least_direct_gap_at": "near k = (0.02, 0.18, −0.29)", "band_gap_with_spin_orbit_eV": 0.13, "sizes_of_the_largest_moments_within_atomic_spheres_μB": {"Ba": 0.12}}, "ground_state": {"method": "r²SCAN+rVV10", "program": "dft", "energy_above_hull_meV_per_atom": 27, "band_gap_eV": 0.14, "band_gap_with_spin_orbit_eV": 0.12, "magnetic_order": "ferrimagnetic", "kind_of_order_is_decided_in_this_method": false}, "notes_on_the_results": {"notes": ["At their nearest, the two edges' k-points lie 0.19 Å⁻¹ apart.", "Both edges belong to the spin of the positive moments.", "The gap with spin–orbit coupling is HSE06's, less the 0.02 eV that the coupling takes from the gap in r²SCAN+rVV10 on this structure.", "The coupling changes the ground state's gap by at most a third, and on average narrows its direct gaps by under a third of the least one, so the bands are taken not to be inverted by it.", "The remaining notes are on the crystal's structure and ground state.", "The magnetic order is undecided, since a rougher run with opposed spins, which are slight within the atomic spheres, ended near or below parallel spins and wasn't followed up.", "In its magnetic order, a distortion shifts atoms by up to 0.04 Å, which is averaged out in the structure that is given."]}, "run_times": {"this_property": ["HSE06 single point with band energies, 4 runs (14 atoms, 15 k-points, spin-polarised): from 92 s (bands at 11 k-points) to 1.9 min (bands at 17 k-points) on 32 vCPUs (AMD EPYC), summing to 6.9 min."]}}